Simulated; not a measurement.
{"formula": "ScRhGe", "space_group": "Ima2", "property": "orbital make-up of the electronic states", "method": {"name": "r²SCAN, with Löwdin's projections of the states", "program": "our DFT code", "known_error": "In our tests on 61 crystals, our DFT code and VASP agreed within 0.05 eV on a centre and 1 point on a share nine times in ten, but another choice of orbitals often changes a share by 10 to 60% of itself, and typically moves a centre by 0.1 eV, or by 0.3 for an early metal's d and 0.7 for a metal's p."}, "notes": ["Our DFT code projects the states on free atoms' orbitals, made orthogonal by Löwdin's method, and our own script averages over energy, so counts and shares are approximate.", "A shell's centre is the mean energy of the middle 80% of its filled states, over all its element's atoms, and its marks are the means around their 10% and 90% points. Its count includes its share of the bonds, so a formally empty shell has one too.", "Energies are from the Fermi level, and states are counted down to −12 eV, or −17 for Sc 3d, Ge 4s and Ge 4p. A shell may have gaps between its marks, so its centre is a mean and needn't be a level. Weight in a distant band can pull a mark far out, and the centre too.", "Densities of states are of both spins, and are converged to about 5%, except beside narrow peaks and in dips. Those at the Fermi level are averaged over about 0.1 eV, so beside a steep edge they take in its tail.", "The rest of the states lies in shells that aren't named, such as most elements' outer s, or in no orbital, as between the atoms. Most metals' empty p shells aren't projected on, so their neighbours' counts and shares take in part of that weight.", "The d shell of Sc is wide enough to take in part of the neighbours' states, so its weight in the filled states and at the Fermi level can be too high."], "structure": {"cell": {"a": 7.622, "b": 11.549, "c": 6.686}, "sites": [["Sc", "4b", 0.25, 0.001, 0], ["Sc", "4b", 0.25, 0.2217, 0.353], ["Sc", "4b", 0.25, 0.699, 0.8817], ["Rh", "4a", 0, 0, 0.3365], ["Rh", "8c", 0.0229, 0.6218, 0.2021], ["Ge", "4b", 0.25, 0.0221, 0.5828], ["Ge", "8c", 0.0024, 0.6669, 0.5791]], "relaxed_in": "r²SCAN", "starting_structure": "a calculated one from the Open Quantum Materials Database"}, "values": {"filled_shells": {"Sc 3d": {"electrons_per_atom": 1.8, "centre_eV": -2.23, "lower_mark_eV": -6.3, "upper_mark_eV": -0.4}, "Rh 4d": {"electrons_per_atom": 8.3, "centre_eV": -2.83, "lower_mark_eV": -4.7, "upper_mark_eV": -1.3}, "Ge 4s": {"electrons_per_atom": 1.4, "centre_eV": -9.31, "lower_mark_eV": -10.2, "upper_mark_eV": -5.6}, "Ge 4p": {"electrons_per_atom": 3.1, "centre_eV": -3.22, "lower_mark_eV": -5.2, "upper_mark_eV": -0.8}}, "states_at_the_fermi_level_per_eV_per_atom": 0.44, "mean_states_per_eV_per_atom_in_ranges_from_the_fermi_level": {"−1.5 to 0 eV": 0.61, "−0.3 to 0 eV": 0.42, "0 to 0.3 eV": 0.37, "0 to 1.5 eV": 0.51}, "shares_at_the_fermi_level_percent": {"Sc 3d": 37, "Rh 4d": 35, "Ge 4p": 20, "Ge 4s": 2, "the rest": 6}, "states_at_the_fermi_level_per_eV_per_atom_of_its_element": {"Sc 3d": 0.5, "Rh 4d": 0.47, "Ge 4s": 0.022, "Ge 4p": 0.26}}, "ground_state": {"method": "r²SCAN", "program": "our DFT code", "energy_above_hull_meV_per_atom": 0, "magnetic_order": "none"}, "notes_on_the_results": {"notes": ["Within 1.5 eV of the Fermi level the density of states, per eV and atom and averaged over about 0.1 eV, is highest (0.89) at −1.40 eV. Within 1.5 eV of the Fermi level it is lowest (0.34) at −0.35 eV."]}, "run_times": {"this_property": ["Our DFT code, r²SCAN single point with density of states (18 atoms, 6×6×6 k-mesh, 12×12×12 k-mesh for the density of states): 4.5 min on 16 vCPUs (Intel Xeon)."]}}